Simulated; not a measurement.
{"formula": "ZrCu2As2", "space_group": "P-3m1", "property": "plasma frequency and Fermi velocity", "method": {"name": "r²SCAN", "program": "The DFT code and BoltzTraP2 26.3.1", "known_error": "In our tests on 28 metals, its plasma frequencies missed the measured ones by 13% in the median and were mostly too high, most of all in the magnets Fe and FeSn, at 1.7 and 2.6 times the measured."}, "notes": ["BoltzTraP2 interpolated the bands from 724 irreducible k-points. The sums over the Fermi surface are at 300 K, without spin–orbit coupling. The plasma frequency is Drude's, unscreened. All electrons are taken to have one mean free path λ, which isn't calculated. Correlations that make electrons heavier are left out."], "values": {"plasma_frequency_eV": 2.66, "rms_fermi_velocity_1e5_m_per_s": 6.19, "resistivity_times_mean_free_path_1e-16_ohm_m2": 44.4, "lowest_plasma_frequency_eV": 2.41, "highest_plasma_frequency_eV": 3.11, "resistivity_times_mean_free_path_along_best_axis_1e-16_ohm_m2": 33.2, "resistivity_times_mean_free_path_along_worst_axis_1e-16_ohm_m2": 53.4}, "structure": {"cell": {"a": 3.947, "c": 6.345}, "sites": [["Zr", "1a", 0, 0, 0], ["Cu", "2d", "1/3", "2/3", 0.3609], ["As", "2d", "1/3", "2/3", 0.7512]], "relaxed_in": "r²SCAN", "starting_structure": "a calculated one from the Alexandria database"}, "ground_state": {"method": "r²SCAN", "program": "dft", "energy_above_hull_meV_per_atom": 0, "magnetic_order": "none"}, "notes_on_the_results": {"notes": ["The plasma frequency is 2.41 eV in the ab plane and 3.11 along c, with a root mean square of 2.66. On their own k-mesh, these sums have 0.12 states per eV and atom at the Fermi level.", "The resistivity times λ is 53.4 × 10⁻¹⁶ Ω m² in the ab plane and 33.2 along c, with a harmonic mean of 44.4."]}, "run_times": {"this_property": ["r²SCAN single point with band energies, 4 runs (5 atoms, 600 k-points): from 11 s (bands at 101 k-points) to 18 s (bands at 320 k-points) on 4 vCPUs (AMD EPYC), summing to 60 s.", "r²SCAN single point with band energies (5 atoms, 600 k-points, bands at 724 k-points): 9 s on 16 vCPUs (AMD EPYC).", "BoltzTraP2, band interpolation and Boltzmann transport, 3 runs (5 atoms, 5 bands): from 5 s (101 irreducible k-points) to 8 s (724 irreducible k-points) on 4 vCPUs (Intel Xeon), summing to 18 s.", "Together these used 7.6 vCPU-minutes."]}}